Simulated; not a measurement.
{"formula": "RbIBrF", "space_group": "R3m", "property": "relaxed structure and formation energy", "method": {"name": "r²SCAN+rVV10", "program": "dft"}, "notes": ["A learned potential took the relaxation's first steps, and DFT finished it. No distortion of lower symmetry was looked for, except any that an order of spins or orbitals brings, so the crystal may be unstable against one.", "The values with spin–orbit coupling rest on a further run, with no atom moved. All the others leave it out.", "The hull is built from a list of measured and predicted phases of these elements, in the same method. Most of those were relaxed by a learned potential and then loosely by DFT, which in a few left the potential's cell as it was.", "The formation energy is relative to bcc Rb, solid I₂, solid Br₂ and F₂ molecules.", "Our list of phases has no other structure of this formula, so none was compared.", "The gap of a halide in r²SCAN+rVV10 is typically 25 to 35% too narrow, by our tests.", "With spin–orbit coupling a gap in r²SCAN+rVV10 is usually too narrow, so it needn't be nearer the real one than the gap without."], "values": {"formation_energy_eV_per_atom": -1.493, "energy_above_hull_meV_per_atom": 79, "cohesive_energy_eV_per_atom": 2.66, "band_gap_eV": 2.09, "gap_is_direct": false, "least_direct_gap_eV": 2.15, "density_g_per_cm3": 3.6, "volume_Å3_per_atom": 35.85, "magnetic_order": "none", "formation_energy_with_spin_orbit_eV_per_atom": -1.494, "band_gap_with_spin_orbit_eV": 1.83, "least_direct_gap_with_spin_orbit_eV": 1.89, "dimensions_of_bonding": 3, "is_polar": true, "nearest_neighbours_Å": {"I–F": 2.21, "I–Br": 2.62, "Rb–F": 2.77}, "neighbours": {"Rb": "3 F at 2.77 Å and 3 Br at 3.45 Å", "I": "1 F at 2.21 Å and 1 Br at 2.62 Å (F–I–Br 180°)", "Br": "1 I at 2.62 Å and 3 Rb at 3.45 Å", "F": "1 I at 2.21 Å and 3 Rb at 2.77 Å"}, "shortest_distances_of_other_pairs_Å": {"Rb–I": 3.86}, "lowest_mixture_of_other_formulas": [{"formula": "RbIBr2", "space_group": "Pnma", "share_of_atoms": 0.375, "formation_energy_eV_per_atom": -1.09, "structure_is_from": "our own calculations"}, {"formula": "Rb3IF8", "space_group": "P6_3mc", "share_of_atoms": 0.375, "formation_energy_eV_per_atom": -2.429, "structure_is_by_analogy": true}, {"formula": "RbI2Br", "space_group": "Pnma", "share_of_atoms": 0.25, "formation_energy_eV_per_atom": -1.008, "structure_is_by_analogy": true}], "energy_above_that_mixture_meV_per_atom": 79}, "structure": {"cell": {"a": 4.701, "c": 22.472}, "sites": [["Rb", "3a", 0, 0, 0], ["I", "3a", 0, 0, 0.4552], ["Br", "3a", 0, 0, 0.5719], ["F", "3a", 0, 0, 0.357]], "relaxed_in": "r²SCAN+rVV10", "before_relaxation": {"source": "a calculated one from the Open Quantum Materials Database", "space_group": "R3m", "cell": {"a": 4.722, "c": 22.57}, "sites": [["Rb", "3a", 0, 0, 0], ["I", "3a", 0, 0, 0.4584], ["Br", "3a", 0, 0, 0.5748], ["F", "3a", 0, 0, 0.3599]]}}, "notes_on_the_results": {"notes": ["No moments survive from a start with parallel spins.", "The band gap is indirect, from Γ to the zone-boundary point k = (0, 0, 1.5). The least direct gap lies at the zone-boundary point k = (0, 0, 1.5). Here k is in the reciprocal axes of the conventional cell."], "on_the_method": {"known_error": "On compounds with a large volume per atom in our tests, it missed measured formation enthalpies by 0.06 eV per atom and volumes by 1.7% on average. Its competing phases and elements may have used any of our builds. Put on one zero, their energies agreed within 0.13 meV per atom in nine of ten, but about one magnetic run in fifty ended in another state."}}, "run_times": {"relaxation_and_ground_state": ["The learned potential PET-MAD, first guess at the structure, which DFT may not use (4 atoms): 11 s on 4 vCPUs (Intel Xeon).", "r²SCAN+rVV10 single point, 2 runs (4 atoms): 6 s (49 k-points) and 13 s (64 k-points, spin-polarised) on 4 vCPUs (Intel Xeon).", "r²SCAN+rVV10 relaxation, 2 runs (4 atoms): 17 s (256 k-points, 2 steps) and 23 s (64 k-points, 9 steps) on 4 vCPUs (Intel Xeon).", "r²SCAN+rVV10 single point with band energies, 2 runs (4 atoms, 64 k-points): 8 s (bands at 7 k-points) and 12 s (bands at 48 k-points) on 4 vCPUs (Intel Xeon).", "r²SCAN+rVV10+SOC single point with band energies (4 atoms, 49 k-points, bands at 9 k-points): 16 s on 4 vCPUs (Intel Xeon).", "r²SCAN+rVV10+SOC single point with band energies (4 atoms, 49 k-points, with a search for the band edges over many further k-points): 4 s on 16 vCPUs (AMD EPYC).", "Together these used 8.1 vCPU-minutes."]}}